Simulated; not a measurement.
{"formula": "C10H16N6O4S", "space_group": "P-1", "property": "Bader charges", "method": {"name": "r²SCAN+rVV10, with Bader's analysis of the density", "program": "our DFT code", "known_error": "In our tests on over 100 crystals, our DFT code's and VASP's mean charges of an element differed by 0.01 e in the median, and by about 0.3 e at most, in perchlorates, where our DFT code's match a calculation with all the electrons."}, "notes": ["Sites are numbered by element in the order of the structure's list, and are given only where an element's atoms differ by 0.05 e or more.", "A Bader charge is not an oxidation state: in a salt it's usually smaller, and in an alloy it also counts how the atoms share the space.", "Our own script averages the atoms' charges, and gives any maximum of the density on a bond between two like atoms of a non-metal or metalloid to those atoms.", "The remaining notes are on the crystal's structure and ground state.", "In a crystal of molecules, the gap in r²SCAN+rVV10 was typically 35 to 45% narrower than by G₀W₀ in our tests."], "caution": "The crystal's structure or ground state is in some doubt; see the notes after the results.", "values": {"mean_charges_e": {"C": 0.49, "H": 0.32, "O": -1.37, "N": -1.33, "S": 3.37}, "charges_of_unlike_sites_e": {"C1": 1.78, "C2": 0.0, "C3": -0.01, "C4": 1.78, "C5": -0.01, "C6": -0.02, "C7": -0.03, "C8": -0.22, "C9": 1.7, "C10": -0.03, "H1": 0.07, "H2": 0.5, "H3": 0.52, "H4": 0.04, "H5": 0.51, "H6": 0.56, "H7": 0.04, "H8": 0.07, "H9": 0.05, "H10": 0.49, "H11": 0.02, "H12": 0.63, "H13": 0.48, "H14": 0.63, "H15": 0.5, "H16": 0.08, "O1": -1.42, "O2": -1.42, "O3": -1.25, "O4": -1.42, "N1": -1.33, "N2": -1.38, "N3": -1.3, "N4": -1.34, "N5": -1.3, "N6": -1.33}, "mean_basin_volumes_Å3": {"C": 8.8, "H": 4.3, "O": 17.6, "N": 15.8, "S": 5.2}}, "structure": {"cell": {"a": 6.272, "b": 7.152, "c": 15.344, "alpha": 98.71, "beta": 89.93, "gamma": 105.87}, "sites": [["C", "2i", 0.0203, 0.2698, 0.0875], ["C", "2i", 0.0427, 0.2672, 0.4998], ["C", "2i", 0.0197, 0.7906, 0.659], ["C", "2i", 0.0956, 0.4452, 0.8677], ["C", "2i", 0.1232, 0.2654, 0.4151], ["C", "2i", 0.1961, 0.3217, 0.5799], ["C", "2i", 0.187, 0.7863, 0.4911], ["C", "2i", 0.2472, 0.8426, 0.6486], ["C", "2i", 0.2775, 0.6808, 0.9794], ["C", "2i", 0.3319, 0.8405, 0.5645], ["H", "2i", 0.046, 0.2046, 0.2757], ["H", "2i", 0.0795, 0.7843, 0.2239], ["H", "2i", 0.1607, 0.1853, 0.8209], ["H", "2i", 0.1517, 0.432, 0.6283], ["H", "2i", 0.153, 0.0402, 0.0559], ["H", "2i", 0.1691, 0.492, 0.1932], ["H", "2i", 0.1842, 0.1924, 0.6117], ["H", "2i", 0.2519, 0.7846, 0.4255], ["H", "2i", 0.3004, 0.3093, 0.4063], ["H", "2i", 0.2918, 0.2208, 0.1437], ["H", "2i", 0.3685, 0.3794, 0.5633], ["H", "2i", 0.4066, 0.7152, 0.2819], ["H", "2i", 0.4723, 0.8723, 0.0803], ["H", "2i", 0.4599, 0.5072, 0.2738], ["H", "2i", 0.4536, 0.3434, 0.9529], ["H", "2i", 0.5094, 0.8843, 0.557], ["O", "2i", 0.3166, -0.004, 0.8137], ["O", "2i", 0.3673, 0.9566, 0.2816], ["O", "2i", 0.3435, 0.5735, 0.2775], ["O", "2i", 0.4692, 0.7245, 0.7634], ["N", "2i", 0.0616, 0.2744, 0.8145], ["N", "2i", 0.0444, 0.4432, 0.1426], ["N", "2i", 0.1402, 0.7955, 0.975], ["N", "2i", 0.1635, 0.1684, 0.0981], ["N", "2i", 0.2594, 0.5047, 0.9286], ["N", "2i", 0.4431, 0.7422, 0.0397], ["S", "2i", 0.429, 0.9059, 0.7424]], "relaxed_in": "r²SCAN+rVV10", "starting_structure": "a measured one from the Crystallography Open Database"}, "ground_state": {"method": "r²SCAN+rVV10", "program": "our DFT code", "energy_above_hull_meV_per_atom": 116, "magnetic_order": "none"}, "notes_on_the_results": {"notes": ["The remaining notes are on the crystal's structure and ground state.", "The crystal's relaxation moved far from the starting structure.", "Its volume ends 6% smaller than in the measured structure from which it began. The calculation leaves out thermal and zero-point expansion."]}, "run_times": {"this_property": ["Our DFT code, r²SCAN+rVV10 single point with Bader charges (74 atoms, 72 k-points): 83 s on 16 vCPUs (Intel Xeon)."]}}